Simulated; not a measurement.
{"formula": "Zn6VO4(PO4)3", "space_group": "P1", "property": "relaxed structure and formation energy", "method": {"name": "r²SCAN", "program": "dft", "known_error": "On oxides and halides in our tests, it missed measured formation enthalpies by 0.07 eV per atom and volumes by 1% on average. Its competing phases and elements may have used any of our builds. Put on one zero, their energies agreed within 0.13 meV per atom in nine of ten, but about one magnetic run in fifty ended in another state."}, "notes": ["The hull is built from a list of measured and predicted phases of these elements, in the same method. Most of those were relaxed by a learned potential and then loosely by DFT, which in a few left the potential's cell as it was.", "In our tests the cohesive energies of 22 transition metals missed by 0.4 eV per atom on average, and a compound carries its elements' errors in proportion.", "A label such as Zn1 counts that element's sites, in the structure's order.", "The formation energy is relative to hcp Zn, bcc V, black P (measured enthalpies usually start from red P or else from white P, which lies higher) and O₂ molecules.", "Our list of phases has no other structure of this formula, so none was compared.", "In our tests on thirteen oxides of pentavalent V, the gap in r²SCAN was from 13% narrower than the measured one to 30% wider, and more often wider."], "values": {"formation_energy_eV_per_atom": -2.133, "energy_above_hull_meV_per_atom": 5, "cohesive_energy_eV_per_atom": 4.79, "band_gap_eV": 3.81, "gap_is_direct": false, "least_direct_gap_eV": 3.84, "density_g_per_cm3": 3.91, "volume_Å3_per_atom": 12.94, "magnetic_order": "none", "dimensions_of_bonding": 3, "is_polar": true, "nearest_neighbours_Å": {"P–O": 1.51, "V–O": 1.66, "Zn–O": 1.9}, "neighbours": {"Zn1, Zn2, Zn3, Zn4, Zn5 and Zn6": "4 O at 1.90 to 2.03 Å [ZnO₄ tetrahedron, angles 97 to 119°]", "V": "4 O at 1.66 to 1.76 Å [VO₄ tetrahedron, angles 107 to 114°]", "P1, P2 and P3": "4 O at 1.51 to 1.58 Å", "O1, O2, O10, O12, O15 and O16": "1 P at 1.56 to 1.58 Å and 2 Zn at 1.96 to 2.03 Å", "O3, O6, O8, O9, O11 and O14": "1 P at 1.51 to 1.52 Å and 1 Zn at 1.90 to 1.91 Å (P–O–Zn 125 to 146°)", "O4 and O7": "1 V at 1.75 to 1.76 Å and 2 Zn at 1.93 to 1.98 Å", "O5 and O13": "1 V at 1.66 to 1.68 Å and 1 Zn at 1.90 to 1.91 Å (V–O–Zn 124 to 140°)"}, "shortest_distances_of_other_pairs_Å": {"Zn–V": 3.16, "Zn–Zn": 3.24}, "lowest_mixture_of_other_formulas": [{"formula": "Zn3(PO4)2", "space_group": "C2/c", "share_of_atoms": 0.75, "formation_energy_eV_per_atom": -2.133, "structure_is_from": "the Materials Project"}, {"formula": "Zn3V2O8", "space_group": "Cmce", "share_of_atoms": 0.25, "formation_energy_eV_per_atom": -2.151, "structure_is_from": "the Materials Project"}], "energy_above_that_mixture_meV_per_atom": 5}, "structure": {"cell": {"a": 5.323, "b": 8.305, "c": 8.361, "alpha": 74.06, "beta": 71.95, "gamma": 89.96}, "sites": [["Zn", "1a", 0, 0, 0], ["Zn", "1a", 0.0181, 0.466, 0.6331], ["Zn", "1a", 0.3714, 0.9214, 0.2596], ["Zn", "1a", 0.5797, 0.5081, 0.9887], ["Zn", "1a", 0.9057, 0.9586, 0.627], ["Zn", "1a", 0.9702, 0.4393, 0.2464], ["V", "1a", 0.3995, 0.2421, 0.39], ["P", "1a", 0.1358, 0.6871, 0.8657], ["P", "1a", 0.5656, 0.1793, 0.8752], ["P", "1a", 0.8088, 0.7451, 0.3808], ["O", "1a", 0.0413, 0.8613, 0.2231], ["O", "1a", 0.0338, 0.8656, 0.8357], ["O", "1a", 0.1657, 0.6335, 0.7027], ["O", "1a", 0.2455, 0.0415, 0.4345], ["O", "1a", 0.2663, 0.3151, 0.5611], ["O", "1a", 0.2661, 0.1815, 0.9314], ["O", "1a", 0.3289, 0.3766, 0.2096], ["O", "1a", 0.3839, 0.6917, 0.9183], ["O", "1a", 0.5739, 0.7372, 0.3154], ["O", "1a", 0.6366, 0.0666, 0.0383], ["O", "1a", 0.6896, 0.1185, 0.7163], ["O", "1a", 0.6938, 0.3622, 0.8342], ["O", "1a", 0.7308, 0.2409, 0.3341], ["O", "1a", 0.7538, 0.8056, 0.5417], ["O", "1a", 0.9083, 0.5656, 0.4214], ["O", "1a", 0.9125, 0.5653, 0.0258]], "relaxed_in": "r²SCAN", "before_relaxation": {"source": "a calculated one from the Materials Project", "space_group": "P1", "cell": {"a": 5.408, "b": 8.438, "c": 8.539, "alpha": 73.91, "beta": 71.8, "gamma": 89.7}, "sites": [["Zn", "1a", 0, 0, 0], ["Zn", "1a", 0.0148, 0.4712, 0.6349], ["Zn", "1a", 0.3689, 0.9248, 0.2558], ["Zn", "1a", 0.5807, 0.5038, 0.9931], ["Zn", "1a", 0.9091, 0.9598, 0.6333], ["Zn", "1a", 0.956, 0.4417, 0.2527], ["V", "1a", 0.3869, 0.2436, 0.3879], ["P", "1a", 0.1368, 0.683, 0.8725], ["P", "1a", 0.5653, 0.1797, 0.8735], ["P", "1a", 0.8085, 0.7495, 0.3853], ["O", "1a", 0.0362, 0.8631, 0.2243], ["O", "1a", 0.0426, 0.8629, 0.8368], ["O", "1a", 0.171, 0.6245, 0.7145], ["O", "1a", 0.235, 0.043, 0.4313], ["O", "1a", 0.2515, 0.3149, 0.5605], ["O", "1a", 0.2681, 0.1817, 0.9272], ["O", "1a", 0.3153, 0.378, 0.2081], ["O", "1a", 0.3813, 0.6872, 0.9256], ["O", "1a", 0.5673, 0.7442, 0.3293], ["O", "1a", 0.6348, 0.0647, 0.0348], ["O", "1a", 0.6909, 0.1218, 0.7151], ["O", "1a", 0.692, 0.3605, 0.8363], ["O", "1a", 0.72, 0.2434, 0.328], ["O", "1a", 0.7704, 0.8053, 0.5452], ["O", "1a", 0.9023, 0.569, 0.424], ["O", "1a", 0.9075, 0.5676, 0.0309]]}}, "notes_on_the_results": {"notes": ["DFT reaches this structure both by itself and after a learned potential has taken the relaxation's first steps. No distortion of lower symmetry was looked for, except any that an order of spins or orbitals brings, so the crystal may be unstable against one.", "Through its 4 O, each Zn shares corners with 2 to 3 Zn (Zn–O–Zn 111 to 119°), 0 to 2 V and 2 to 4 P. Through its 4 O, V shares corners with 6 Zn. Through its 4 O, each P shares corners with 6 Zn.", "No moments survive from a start with parallel spins.", "The band gap is indirect, from the zone-boundary point k = (0.5, 0, 0) to the zone-boundary point k = (0.5, −0.5, 0). The least direct gap lies at the zone-boundary point k = (0.5, 0, 0). Here k is in the reciprocal axes of the conventional cell."]}, "run_times": {"relaxation_and_ground_state": ["The learned potential PET-OMat, first guess at the structure, which DFT may not use (26 atoms): 12 s on 4 vCPUs (AMD EPYC).", "r²SCAN single point, 3 runs (26 atoms): from 63 s (36 k-points, spin-polarised) to 72 s (128 k-points) on 4 vCPUs (Intel Xeon), summing to 3.3 min.", "r²SCAN relaxation, 2 runs (26 atoms): 58 s (16 k-points, 6 steps) and 61 s (36 k-points, 7 steps) on 4 vCPUs (Intel Xeon).", "r²SCAN single point with band energies, 3 runs (26 atoms, 36 k-points): from 16 s (bands at 44 k-points) to 37 s (bands at 116 k-points) on 16 vCPUs, summing to 76 s.", "Together these used 42 vCPU-minutes."]}}